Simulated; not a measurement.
{"formula": "La2W2O9", "space_group": "P-1", "property": "relaxed structure and formation energy", "method": {"name": "r²SCAN", "program": "dft", "known_error": "On oxides and halides in our tests, it missed measured formation enthalpies by 0.07 eV per atom and volumes by 1% on average. Its competing phases and elements may have used one too. Put on one zero, their energies agreed within 0.13 meV per atom in nine of ten, but about one magnetic run in fifty ended in another state."}, "notes": ["A learned potential took the relaxation's first steps, and DFT finished it. No distortion of lower symmetry was looked for, except any that an order of spins or orbitals brings, so the crystal may be unstable against one.", "The values with spin–orbit coupling rest on a further run, with no atom moved. All the others leave it out.", "The hull is built from a list of measured and predicted phases of these elements, in the same method. Most of those were relaxed by a learned potential and then loosely by DFT, which in a few left the potential's cell as it was.", "In our tests the cohesive energies of 22 transition metals missed by 0.4 eV per atom on average, and a compound carries its elements' errors in proportion.", "A label such as La1 counts that element's sites, in the structure's order.", "The formation energy is relative to double hcp La, bcc W and O₂ molecules.", "In a wide-gap oxide of Ti, V, Nb, Ta, Mo or W, the gap in r²SCAN is typically 0 to 15% below the measured edge of absorption, by our tests."], "values": {"formation_energy_eV_per_atom": -3.032, "energy_above_hull_meV_per_atom": 0, "cohesive_energy_eV_per_atom": 6.83, "band_gap_eV": 3.47, "gap_is_direct": true, "least_direct_gap_eV": 3.47, "density_g_per_cm3": 7.47, "volume_Å3_per_atom": 13.49, "magnetic_order": "none", "formation_energy_with_spin_orbit_eV_per_atom": -3.025, "band_gap_with_spin_orbit_eV": 3.45, "least_direct_gap_with_spin_orbit_eV": 3.45, "dimensions_of_bonding": 3, "is_polar": false, "nearest_neighbours_Å": {"W–O": 1.78, "La–O": 2.46}, "neighbours": {"La1": "10 O at 2.52 to 2.93 Å [1 more O at 3.37 Å]", "La2": "9 O at 2.46 to 2.69 Å [1 more O at 3.48 Å]", "W1": "6 O at 1.78 to 2.22 Å [WO₆ octahedron, uneven bonds, angles 73 to 104°]", "W2": "5 O at 1.81 to 1.93 Å [WO₅ trigonal bipyramid]", "O1, O2, O3 and O8": "1 W at 1.78 to 1.81 Å and 2 La at 2.47 to 2.69 Å", "O4 and O6": "1 W at 1.93 to 1.96 Å and 3 La at 2.46 to 2.58 Å", "O5": "1 W at 1.82 Å and 2 La at 2.51 and 2.93 Å", "O7": "2 W at 1.85 and 2.22 Å (140° apart) and 2 La at 2.66 and 2.87 Å", "O9": "2 W at 1.89 and 2.10 Å (133° apart) and 1 La at 2.49 Å"}, "shortest_distances_of_other_pairs_Å": {"La–W": 3.46, "W–W": 3.66, "La–La": 3.97}, "lowest_mixture_of_other_formulas": [{"formula": "La2W3O12", "space_group": "C2/c", "share_of_atoms": 0.654, "formation_energy_eV_per_atom": -2.867, "structure_is_from": "the Materials Project"}, {"formula": "La2WO6", "space_group": "P2_12_12_1", "share_of_atoms": 0.346, "formation_energy_eV_per_atom": -3.274, "structure_is_from": "the Materials Project"}], "energy_above_that_mixture_meV_per_atom": -24}, "measured": ["Measured at an unlisted temperature: a = 7.044 Å, b = 7.249 Å, c = 7.288 Å, α = 70.29°, β = 83.63° and γ = 85.28° (Laligant et al., Journal of Solid State Chemistry, 2001; COD 1507758). The relaxed volume is 0.9% larger. In the measured cell, the relaxed fractional coordinates put every atom within 0.06 Å of its measured place.", "Measured: formation enthalpy -3707 kJ/mol, or -2.955 eV/atom.", "Measured: formation enthalpy -3707 kJ/mol.", "Measured: volume 13.37 Å³/atom (293 K, diffraction)."], "structure": {"cell": {"a": 7.048, "b": 7.292, "c": 7.304, "alpha": 70.42, "beta": 83.41, "gamma": 84.98}, "sites": [["La", "2i", 0.124, 0.4123, 0.2708], ["La", "2i", 0.3427, 0.8486, 0.742], ["W", "2i", 0.2219, 0.9385, 0.2711], ["W", "2i", 0.3435, 0.3543, 0.7971], ["O", "2i", 0.0091, 0.0955, 0.2288], ["O", "2i", 0.1581, 0.7459, 0.4909], ["O", "2i", 0.1545, 0.354, 0.65], ["O", "2i", 0.1818, 0.5282, 0.9038], ["O", "2i", 0.2275, 0.8181, 0.0887], ["O", "2i", 0.3127, 0.0899, 0.4166], ["O", "2i", 0.3564, 0.1973, 0.0544], ["O", "2i", 0.4786, 0.4649, 0.292], ["O", "2i", 0.4873, 0.1542, 0.7233]], "relaxed_in": "r²SCAN", "before_relaxation": {"source": "a measured one from the Crystallography Open Database", "space_group": "P-1", "cell": {"a": 7.044, "b": 7.249, "c": 7.288, "alpha": 70.29, "beta": 83.63, "gamma": 85.28}, "sites": [["La", "2i", 0.1258, 0.4163, 0.2703], ["La", "2i", 0.3432, 0.848, 0.741], ["W", "2i", 0.2202, 0.9365, 0.2716], ["W", "2i", 0.3445, 0.3521, 0.7963], ["O", "2i", 0.0081, 0.0942, 0.2237], ["O", "2i", 0.1561, 0.7448, 0.4934], ["O", "2i", 0.1574, 0.351, 0.6481], ["O", "2i", 0.183, 0.5262, 0.9031], ["O", "2i", 0.225, 0.81, 0.0935], ["O", "2i", 0.3117, 0.093, 0.4157], ["O", "2i", 0.3585, 0.1913, 0.0526], ["O", "2i", 0.4796, 0.463, 0.2918], ["O", "2i", 0.4887, 0.1564, 0.7195]]}}, "notes_on_the_results": {"notes": ["Through its 10 O, La1 shares faces with 2 La and 1 W, edges with 3 La and 2 W, and corners with 1 La and 4 W. Through its 9 O, La2 shares faces with 2 La and 1 W, edges with 2 La and 2 W, and corners with 1 La and 4 W. Through its 6 O, W1 shares faces with 2 La, an edge with 1 La, and corners with 4 La and 2 W (W–O–W 133 to 140°). Through its 5 O, W2 shares edges with 3 La, and corners with 4 La and 2 W (W–O–W 133 to 140°).", "Another structure of this formula, one built by analogy with a form of Gd₂W₂O₉, in space group P2_1/c, lies 4 meV per atom below the crystal, which counts as a tie, and has nearly the same volume.", "The relaxed crystal is itself among the listed phases, one from the Materials Project, and the Materials Project or the COD lists a sample in its space group.", "No moments survive from a start with parallel spins.", "The band gap is direct, at the zone-boundary point k = (0, 0.5, 0). Here k is in the reciprocal axes of the conventional cell."]}, "run_times": {"relaxation_and_ground_state": ["The learned potential PET-MAD, first guess at the structure, which DFT may not use (26 atoms): 12 s on 4 vCPUs (AMD EPYC).", "r²SCAN single point, 2 runs (26 atoms): 12 s (3×3×3 k-mesh) and 32 s (36 k-points, spin-polarised) on 4 vCPUs.", "r²SCAN single point (26 atoms, 120 k-points): 13 s on 16 vCPUs (AMD EPYC).", "r²SCAN relaxation (26 atoms, 36 k-points, 7 steps): 31 s on 4 vCPUs (AMD EPYC 9R45).", "r²SCAN single point with band energies, 3 runs (26 atoms, 36 k-points): from 30 s (bands at 24 k-points) to 75 s (bands at 30 k-points) on 4 vCPUs, summing to 2.6 min.", "r²SCAN+SOC single point with band energies (26 atoms, 3×3×3 k-mesh, bands at 14 k-points): 50 s on 4 vCPUs (Intel Xeon 6975P-C).", "Together these used 23 vCPU-minutes."]}}